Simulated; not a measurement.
{"formula": "Nb6AlSn", "space_group": "Amm2", "property": "orbital make-up of the electronic states", "method": {"name": "r²SCAN, with Löwdin's projections of the states", "program": "our DFT code", "known_error": "In our tests on 61 crystals, our DFT code and VASP agreed within 0.05 eV on a centre and 1 point on a share nine times in ten, but another choice of orbitals often changes a share by 10 to 60% of itself, and typically moves a centre by 0.1 eV, or by 0.3 for an early metal's d and 0.7 for a metal's p."}, "notes": ["Our DFT code projects the states on free atoms' orbitals, made orthogonal by Löwdin's method, and our own script averages over energy, so counts and shares are approximate.", "A shell's centre is the mean energy of the middle 80% of its filled states, over all its element's atoms, and its marks are the means around their 10% and 90% points. Its count includes its share of the bonds, so a formally empty shell has one too.", "Energies are from the Fermi level, and states are counted down to −17 eV. A shell may have gaps between its marks, so its centre is a mean and needn't be a level. Weight in a distant band can pull a mark far out, and the centre too.", "Densities of states are of both spins, and are converged to about 5%, except beside narrow peaks and in dips. Those at the Fermi level are averaged over about 0.1 eV, so beside a steep edge they take in its tail.", "The rest of the states lies in shells that aren't named, such as most elements' outer s, or in no orbital, as between the atoms. Most metals' empty p shells aren't projected on, so their neighbours' counts and shares take in part of that weight.", "These states are calculated without spin–orbit coupling, which would split Sn 5p."], "values": {"filled_shells": {"Nb 4d": {"electrons_per_atom": 4.3, "centre_eV": -1.98, "lower_mark_eV": -4.1, "upper_mark_eV": -0.6}, "Al 3p": {"electrons_per_atom": 2.3, "centre_eV": -2.56, "lower_mark_eV": -4.6, "upper_mark_eV": -0.6}, "Sn 5s": {"electrons_per_atom": 1.2, "centre_eV": -8.62, "lower_mark_eV": -9.2, "upper_mark_eV": -5.4}, "Sn 5p": {"electrons_per_atom": 2.9, "centre_eV": -3.41, "lower_mark_eV": -5.0, "upper_mark_eV": -1.1}}, "states_at_the_fermi_level_per_eV_per_atom": 0.52, "mean_states_per_eV_per_atom_in_ranges_from_the_fermi_level": {"−1.5 to 0 eV": 0.97, "−0.3 to 0 eV": 0.55, "0 to 0.3 eV": 0.63, "0 to 1.5 eV": 0.72}, "shares_at_the_fermi_level_percent": {"Nb 4d": 81, "Al 3p": 6, "Sn 5p": 4, "the rest": 8}, "states_at_the_fermi_level_per_eV_per_atom_of_its_element": {"Nb 4d": 0.57, "Al 3p": 0.26, "Sn 5s": 0.015, "Sn 5p": 0.17}}, "structure": {"cell": {"a": 4.77, "b": 6.268, "c": 9.702}, "sites": [["Nb", "2a", 0, 0, 0], ["Nb", "2b", 0.5, 0, 0.265], ["Nb", "4d", 0, 0.2447, 0.2394], ["Nb", "4e", 0.5, 0.2387, 0.5269], ["Al", "2a", 0, 0, 0.4806], ["Sn", "2b", 0.5, 0, 0.7876]], "relaxed_in": "r²SCAN", "starting_structure": "a calculated one from the Alexandria database"}, "ground_state": {"method": "r²SCAN", "program": "our DFT code", "energy_above_hull_meV_per_atom": 41, "magnetic_order": "none"}, "notes_on_the_results": {"notes": ["Within 1.5 eV of the Fermi level the density of states, per eV and atom and averaged over about 0.1 eV, is highest (1.57) at −1.30 eV. It stays above half of that from −1.98 to −0.88 eV, which reaches beyond those 1.5 eV. Within 1.5 eV of the Fermi level it is lowest (0.52) at the Fermi level.", "The remaining notes are on the crystal's structure and ground state.", "Another structure of this formula, one from the Materials Project in space group Pm-3, lies 18 meV per atom below the crystal."]}, "run_times": {"this_property": ["Our DFT code, r²SCAN single point with density of states (8 atoms, 392 k-points, 2,366-point k-mesh for the density of states): 38 s on 16 vCPUs (Intel Xeon)."]}}